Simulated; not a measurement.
{"formula": "LiYPd2P2", "space_group": "P-3m1", "property": "electric field gradients and quadrupole couplings", "method": {"name": "r²SCAN", "program": "dft", "known_error": "In our tests on 74 crystals, 83 quadrupole couplings of various elements lay typically 10% from the measured ones, and within 25% four times in five, though small ones can be far off."}, "notes": ["The gradients are for atoms at rest. Vzz is the tensor's principal value of largest size. A coupling is the size of eQVzz/h, for the isotope's tabulated quadrupole moment Q (Stone, IAEA, INDC(NDS)-0833, 2021)."], "caution": "Some of these results are doubtful; see the notes after them.", "structure": {"cell": {"a": 4.117, "c": 6.512}, "sites": [["Li", "1a", 0, 0, 0], ["Y", "1b", 0, 0, 0.5], ["Pd", "2d", "1/3", "2/3", 0.1754], ["P", "2d", "1/3", "2/3", 0.7681]], "relaxed_in": "r²SCAN", "starting_structure": "a calculated one, made by putting other elements into a structure from the Materials Project or the Crystallography Open Database and relaxing it with the learned potential PET-OMat"}, "values": {"sites": {"Li": {"Vzz_1e21_V_per_m2": 0.06, "asymmetry": 0.0, "Vzz_axis": "along c", "isotope": "7Li", "quadrupole_coupling_size_MHz": 0.063, "highest_NQR_line_MHz": 0.031}, "Y": {"Vzz_1e21_V_per_m2": 0.2, "asymmetry": 0.0}, "Pd": {"Vzz_1e21_V_per_m2": null}, "P": {"Vzz_1e21_V_per_m2": 1.89, "asymmetry": 0.0}}}, "ground_state": {"method": "r²SCAN", "program": "dft", "energy_above_hull_meV_per_atom": 33, "magnetic_order": "none"}, "notes_on_the_results": {"notes": ["In 10²¹ V/m², Vzz comes out as +6.99 (asymmetry 0.00) at Pd. That isn't given as a value, since it's what is left of large parts that cancel, on which our codes have disagreed.", "At Y and P, a coarser mesh of k-points may change the gradient by up to a quarter, or by 0.04 × 10²¹ V/m² where it is small."]}, "run_times": {"this_property": ["r²SCAN single point with electric field gradients (6 atoms, 5,200 k-points): 21 s on 16 vCPUs (Intel Xeon).", "r²SCAN single point with electric field gradients (6 atoms, 2,304 k-points): 39 s on 4 vCPUs (Intel Xeon).", "Together these used 8.2 vCPU-minutes."]}}